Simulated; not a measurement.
{"formula": "Bi2PdZrO6", "space_group": "C2", "property": "band gap under pressure", "method": {"name": "r²SCAN, from cells of slightly less and more volume with the shape and atoms relaxed, at 0 K", "program": "dft", "known_error": "In our tests of r²SCAN on nine mostly stiff crystals without moments, the gap's dE/d ln V was on average 1.0 eV from the measured one and its dE/dP 7 meV per GPa, though a soft crystal's error per GPa can be many times that."}, "notes": ["The slopes leave out spin–orbit coupling, which can change them.", "The remaining notes are on the crystal's structure and ground state.", "In our tests on compounds of Rh, Ir, Pd, Pt or Au with oxygen or a halogen, the gap in r²SCAN was typically 30 to 50% narrower than HSE06's, which may itself be too wide."], "caution": "Some of these results are doubtful; see the notes after them.", "values": {"gap_slope_with_pressure_meV_per_GPa": null, "gap_slope_with_log_volume_eV": null, "least_direct_gap_slope_with_log_volume_eV": null, "hydrostatic_bulk_modulus_GPa": null}, "structure": {"cell": {"a": 10.788, "b": 5.558, "c": 5.013, "beta": 109.64}, "sites": [["Bi", "4c", 0.2418, 0, 0.7317], ["Pd", "2a", 0, 0.9525, 0], ["Zr", "2b", 0, 0.4407, 0.5], ["O", "4c", 0.0864, 0.6979, 0.3004], ["O", "4c", 0.0894, 0.1953, 0.3003], ["O", "4c", 0.181, 0.3901, 0.813]], "relaxed_in": "r²SCAN", "starting_structure": "a calculated one from the Alexandria database"}, "ground_state": {"method": "r²SCAN", "program": "dft", "energy_above_hull_meV_per_atom": 109, "band_gap_eV": 1.42, "band_gap_with_spin_orbit_eV": 1.33, "magnetic_order": "none"}, "notes_on_the_results": {"notes": ["Under pressure the cell's shape doesn't follow smoothly, so the numbers that follow may be far off, and don't count as results. With 2% less and more volume (steps of 0.02 in ln V), and the shape and atoms relaxed, the pressure changes by +2.16 and −1.85 GPa, which is a bulk modulus of 100 GPa. Each 1% of volume changes a by 0.51%, b by 0.28% and c by 0.37%, and the angles too. The r²SCAN gap changes by −9 meV when squeezed and by +21 meV when stretched. Those make no single slope. The squeezed side alone gives a dE/d ln V of 0.47 eV and the stretched side 1.04, and neither counts as a result. The least direct gap changes by +1 meV when squeezed and by +10 meV when stretched. Those make no single slope. The squeezed side alone gives a dE/d ln V of −0.04 eV and the stretched side 0.49, and neither counts as a result."]}, "run_times": {"this_property": ["r²SCAN relaxation in a fixed cell, 9 runs (10 atoms, 270 k-points): from 7 s (1 step) to 27 s (8 steps) on 16 vCPUs (AMD EPYC), summing to 3.3 min.", "r²SCAN single point with band energies, 3 runs (10 atoms, 72 k-points, bands at 80 k-points): 22 to 23 s each on 4 vCPUs (AMD EPYC), summing to 67 s.", "Together these used 57 vCPU-minutes."]}}